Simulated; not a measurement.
{"formula": "Ag4InF7", "space_group": "P-1", "property": "electronic permittivity and Born charges", "method": {"name": "HSE06 perturbation theory, with the ions held, on the structure from r²SCAN", "program": "dft", "known_error": "In our tests of HSE06 on 19 crystals without moments, the electronic permittivity was typically 2% from the measured one, and at worst 35% too low."}, "notes": ["The indices and the reflectance, at normal incidence, hold well below the gap and above the vibrations, and the polarisability is by Clausius and Mossotti's relation. A single permittivity is a mean over directions, and the single index and the reflectance follow from the mean electronic permittivity. The principal indices are listed lowest first, and the birefringence is their spread.", "Tensors have x along a and y in the plane of a and b, and a Born tensor is that of the atom at its site's listed position, with a row for each direction of the field. An element's sites are numbered in the structure's order.", "The structure's stability wasn't tested in HSE06.", "The remaining notes are on the crystal's structure and ground state.", "r²SCAN puts Cu's and Ag's filled d levels too high, so such a compound's gap is typically 1 to 2 eV too narrow, and can close."], "caution": "Some of these results are doubtful; see the notes after them.", "values": {"electronic_permittivity": 3.06, "refractive_index": 1.75, "principal_refractive_indices": [1.708, 1.76, 1.775], "birefringence": 0.067, "reflectance_below_the_gap": 0.074, "electronic_polarisability_Å3_per_formula_unit": 16.8, "electronic_permittivity_tensor": [[3.09, -0.01, 0.03], [-0.01, 3.15, 0], [0.03, 0, 2.92]], "born_charges_e": [{"site": "Ag1", "mean": 1.31, "tensor": [[1.53, -0.03, 0.22], [0.05, 1.12, 0.11], [0.2, 0.01, 1.26]]}, {"site": "Ag2", "mean": 1.35, "tensor": [[1.65, 0, 0.24], [0.05, 1.31, -0.06], [0.17, -0.06, 1.09]]}, {"site": "In", "mean": 3.45, "tensor": [[3.3, 0.02, 0.12], [0, 2.93, -0.03], [0.05, 0.25, 4.12]]}, {"site": "F1", "mean": -1.28, "tensor": [[-1.95, 0.03, 0.05], [0.01, -0.7, -0.09], [0.04, -0.15, -1.2]]}, {"site": "F2", "mean": -1.27, "tensor": [[-1.12, -0.05, -0.11], [-0.12, -1.2, 0.28], [-0.16, 0.37, -1.51]]}, {"site": "F3", "mean": -1.18, "tensor": [[-1.04, -0.01, -0.09], [0.03, -1.14, -0.24], [-0.15, -0.37, -1.36]]}, {"site": "F4", "mean": -1.28, "tensor": [[-1.69, 0.05, -0.34], [-0.01, -1.2, -0.02], [-0.11, 0, -0.95]]}]}, "structure": {"cell": {"a": 4.141, "b": 5.452, "c": 8.52, "alpha": 90.06, "beta": 97.98, "gamma": 114.43}, "sites": [["Ag", "2i", 0.3044, 0.6512, 0.7035], ["Ag", "2i", 0.52, 0.1956, 0.6236], ["In", "1a", 0, 0, 0], ["F", "1d", 0.5, 0, 0], ["F", "2i", -0.0067, 0.8282, 0.2185], ["F", "2i", 0.2355, 0.3676, 0.1292], ["F", "2i", -0.125, 0.702, 0.5402]], "relaxed_in": "r²SCAN", "starting_structure": "a calculated one from the Alexandria database"}, "ground_state": {"method": "r²SCAN", "program": "dft", "energy_above_hull_meV_per_atom": 48, "magnetic_order": "none"}, "notes_on_the_results": {"notes": ["Where the gap without exact exchange is narrow or closed, as it is here, HSE06's electronic permittivity can be far off.", "The remaining notes are on the crystal's structure and ground state.", "The crystal's relaxation moved far from the starting structure."]}, "run_times": {"this_property": ["HSE06 single point (12 atoms, 48 k-points): 20 s on 16 vCPUs (AMD EPYC).", "HSE06 DFPT permittivity and Born charges with their ground state (12 atoms, 48 k-points, further k-points of its own for the field's response): 3.7 min on 16 vCPUs (AMD EPYC).", "Together these used 64 vCPU-minutes."]}}